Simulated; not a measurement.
{"formula": "AgCl", "space_group": "Fm-3m", "property": "the elastic constants, and the bulk, shear and Young's moduli", "method": {"name": "small strains, starting from the crystal as relaxed in r²SCAN+rVV10", "program": "our DFT code", "run_in": "r²SCAN+rVV10", "as_run": ["Our DFT code strained the relaxed crystal, in r²SCAN+rVV10."], "in_general": "The cell is strained slightly along each independent direction, its atoms are relaxed, and the elastic constants are read from the stresses, in the ground state's own method and magnetic order. The moduli are Hill's means for a dense polycrystal at 0 K. They say how a perfect crystal gives at first, and nothing of when it yields or breaks. Our DFT code, VASP or ABINIT gives the forces and stresses, and our own scripts fit the constants to them. Outside our DFT code they also relax the atoms, and they correct VASP's stress for its cutoff."}, "notes": ["Our DFT code strained the relaxed crystal, in r²SCAN+rVV10."], "caution": "Some of these results are doubtful; see the notes after them.", "values": {"bulk_modulus_in_GPa": 56, "shear_modulus_in_GPa": 8, "Young's_modulus_in_GPa": 24}, "structure": {"cell": {"a": 5.499}, "sites": [["Ag", "4a", 0, 0, 0], ["Cl", "4b", 0.5, 0.5, 0.5]], "relaxed_in": "r²SCAN+rVV10", "starting_structure": "a measured one from the Crystallography Open Database"}, "notes_on_the_results": {"notes": ["Elastic constants in GPa (atoms relaxed under strains of about 1%): C₁₁ = 81.2, C₁₂ = 42.8, C₄₄ = 4.6.", "A polycrystal, by Hill's mean: bulk modulus 55.6 GPa, shear modulus 8.5 GPa, Young's modulus 24.3 GPa, Poisson's ratio 0.43. The crystal is so anisotropic that the mean is only a rough guide, since Reuss's and Voigt's bounds put the shear modulus between 6.6 and 10.4 GPa."]}, "run_times": {"this_calculation": ["Our DFT code, r²SCAN+rVV10 relaxation in a fixed cell for the elastic constants, 2 runs (2 atoms, 432 k-points, 1 step): 9 to 17 s each on 4 vCPUs (Intel Xeon)."]}}